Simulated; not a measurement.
{"formula": "YSc4Al5", "space_group": "P4/mmm", "property": "vacancy", "of": {"defect": "Sc vacancy", "site": ["Sc", "2g", 0, 0, 0.2098], "charge": 0}, "method": {"name": "r²SCAN supercell, relaxed in a fixed cell", "program": "dft", "known_error": "In 25 pure metals the vacancy's energy was 0.3 eV from the measured one on average and up to 1.1 eV off; no alloy or metallic compound was checked, and of magnetic compounds only two oxides, whose O vacancies were 0.3 and 0.9 eV too high."}, "notes": ["It is in a supercell of 80 atoms that repeats every 9.7 Å.", "In the compound the chemical potential of Sc is at most its element's, and wherever it is lower, the vacancy costs less by as much.", "An element's sites are numbered in the order in which the structure lists them."], "structure": {"cell": {"a": 3.424, "c": 17.028}, "sites": [["Y", "1a", 0, 0, 0], ["Sc", "2g", 0, 0, 0.2098], ["Sc", "2g", 0, 0, 0.4034], ["Al", "1d", 0.5, 0.5, 0.5], ["Al", "2h", 0.5, 0.5, 0.1146], ["Al", "2h", 0.5, 0.5, 0.3067]], "relaxed_in": "r²SCAN", "starting_structure": "a calculated one from the Alexandria database"}, "values": {"formation_energy_with_its_atom_put_in_its_element_eV": 1.24, "the_same_with_no_atom_moved_eV": 1.87, "element_as": "hcp Sc (space group P6_3/mmc, ferromagnetic in r²SCAN, unlike the real metal; the moments lower that metal by about 40 meV per Sc atom)", "change_of_net_moment_muB": 0.0}, "ground_state": {"method": "r²SCAN", "program": "dft", "energy_above_hull_meV_per_atom": 21, "magnetic_order": "none"}, "notes_on_the_results": {"notes": ["Of the sites that DFT relaxed, the cheapest is Sc1.", "Relaxing moves the nearest atoms: 8 Al by 0.34 Å inwards on average; 5 Sc by 0.09 Å outwards. The distances that shorten by 0.4 Å or more, to under 3.6 Å, are 4 Al–Al from 3.42 to 2.96 Å.", "One Sc lies 9.9 Å away, about as far as the supercell reaches, yet its bond to one Sc, which is 9.5 Å from the defect, goes from 3.30 to 3.46 Å. So the distortion may be that of the defect and its copies together, and a lone one's may differ. A learned potential (PET-OMat) gave DFT its first guesses, and found no other low minimum by pushing the atoms around this vacancy. From the undistorted crystal, DFT reached the same energy. Also relaxed: Sc2, 0.12 eV higher (its largest move is Al's 0.35 Å and its shortest new contact is Al–Al at 3.02 Å)."]}, "run_times": {"this_property": ["The learned potential PET-OMat, relaxations of a supercell with a vacancy (79 atoms, 2 defect positions): 36 s on 16 vCPUs (Intel Xeon).", "r²SCAN relaxation in a fixed cell, 5 runs (18 k-points): from 49 s (79 atoms, 5 steps) to 61 s (79 atoms, 7 steps) on 16 vCPUs (AMD EPYC), summing to 4.4 min.", "r²SCAN single point, 12 runs (79 atoms): from 21 s (18 k-points) to 1.8 min (18 k-points, spin-polarised) on 16 vCPUs (AMD EPYC), summing to 13 min.", "r²SCAN single point, 2 runs (10 atoms): 11 s (144 k-points) and 20 s (800 k-points) on 4 vCPUs (AMD EPYC).", "Together these used 4.9 vCPU-hours.", "Its runs, timed or not, include those on the perfect crystal, but not any shared ones behind its element's energy."]}}